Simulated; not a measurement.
{"formula": "CdBiSb", "space_group": "P1", "property": "electric field gradients and quadrupole couplings", "method": {"name": "r²SCAN+rVV10", "program": "dft", "known_error": "In our tests on 74 crystals, 83 quadrupole couplings of various elements lay typically 10% from the measured ones, and within 25% four times in five, though small ones can be far off."}, "notes": ["The gradients are for atoms at rest. Vzz is the tensor's principal value of largest size. A coupling is the size of eQVzz/h, for the isotope's tabulated quadrupole moment Q (Stone, IAEA, INDC(NDS)-0833, 2021, and for Bi arXiv:2503.19488). A site's number counts its element's sites in the structure's order. The gradients are calculated with harder PAW data than usual, which can change the gradients at elements other than Bi by about a tenth.", "Spin–orbit coupling is left out, which can move the gradients at and beside Bi and Sb. In our tests it moved some heavy elements' by next to nothing, and Bi's in Bi₂Se₃ by over half."], "caution": "Some of these results are doubtful; see the notes after them.", "values": {"sites": {"Cd1": {"Vzz_1e21_V_per_m2": -3.59, "asymmetry": 0.73}, "Cd2": {"Vzz_1e21_V_per_m2": 4.73, "asymmetry": 0.99}, "Bi1": {"Vzz_1e21_V_per_m2": -9.8, "asymmetry": 0.82, "Vzz_axis": "at 60° to its shortest bond (to Bi)", "isotope": "209Bi", "quadrupole_coupling_size_MHz": 100, "highest_NQR_line_MHz": 15.7}, "Bi2": {"Vzz_1e21_V_per_m2": 8.86, "asymmetry": 0.77, "Vzz_axis": "at 31° to its shortest bond (to Bi)", "isotope": "209Bi", "quadrupole_coupling_size_MHz": 90.4, "highest_NQR_line_MHz": 14.3}, "Sb1": {"Vzz_1e21_V_per_m2": 8.65, "asymmetry": 0.31, "isotope": "121Sb", "quadrupole_coupling_size_MHz": 114, "highest_NQR_line_MHz": 33.4}, "Sb2": {"Vzz_1e21_V_per_m2": 8.11, "asymmetry": 0.5, "isotope": "121Sb", "quadrupole_coupling_size_MHz": 106, "highest_NQR_line_MHz": 30.6}}}, "structure": {"cell": {"a": 4.249, "b": 6.438, "c": 6.906, "alpha": 103.76, "beta": 108.59, "gamma": 89.9}, "sites": [["Cd", "1a", 0, 0, 0], ["Cd", "1a", 0.0115, 0.4895, 0.0094], ["Bi", "1a", 0.3583, 0.1824, 0.6916], ["Bi", "1a", 0.3751, 0.6608, 0.6981], ["Sb", "1a", 0.6608, 0.0503, 0.3289], ["Sb", "1a", 0.6674, 0.6073, 0.3342]], "relaxed_in": "r²SCAN+rVV10", "starting_structure": "a calculated one from the Alexandria database"}, "ground_state": {"method": "r²SCAN+rVV10", "program": "dft", "energy_above_hull_meV_per_atom": 116, "magnetic_order": "none"}, "notes_on_the_results": {"notes": ["At Bi2, a coarser mesh of k-points changes the gradient by 7%.", "By Löwdin's projections, Bi1's p orbital along the axis of Vzz holds 1.16 electrons, and the two across it 1.10 each on average; Bi2's p orbital along the axis of Vzz holds 1.05 electrons, and the two across it 1.16 each on average. These counts move charge from anions to cations, so they compare only between sites with like neighbours, and to about 0.03 electron. In our tests an imbalance of under 0.2 electron followed the gradient poorly.", "At Cd1, Cd2, Sb1 and Sb2, a coarser mesh of k-points may change the gradient by up to a quarter, or by 0.04 × 10²¹ V/m² where it is small.", "Where the asymmetry is near 1, Vzz's sign and axis say little."]}, "run_times": {"this_property": ["r²SCAN+rVV10 single point with electric field gradients, 2 runs (6 atoms, 800 eV cutoff): 90 s (1,170 k-points) and 4.4 min (2,464 k-points) on 16 vCPUs (AMD EPYC).", "r²SCAN+rVV10 single point (6 atoms, 560 k-points): 33 s on 16 vCPUs (AMD EPYC).", "Together these used 1.7 vCPU-hours."]}}